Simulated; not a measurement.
{"title": "Condensation, on amorphous SiO₂ with 4.1 OH per nm²: first ZrCl₄ binds at O–H and loses Cl as HCl; then H₂O replaces the grafted group's Cl with OH, releasing HCl (three times); and in this step the grafted group loses OH as H₂O to another O–H", "sort": "condensation", "process": "Steps of this sort occur in a film's cross-linking during atomic layer deposition. These molecules and this surface are one of many combinations that were calculated for comparison, and need not be a working process.", "equation": "O–H* + O–Zr(OH)₃* → (O)₂Zr(OH)₂* + H₂O", "notation": "A star marks what is bound to the surface. The atoms before a grafted atom count the surface's hydrogens that its ligands have taken, and it may be bonded to more.", "surface": "amorphous SiO₂ with 4.1 OH per nm², carrying the product of O–H* + ZrCl₄ → O–ZrCl₃* + HCl, and then of O–ZrCl₃* + H₂O → O–ZrCl₂(OH)* + HCl, and then of O–ZrCl₂(OH)* + H₂O → O–ZrCl(OH)₂* + HCl, and then of O–ZrCl(OH)₂* + H₂O → O–Zr(OH)₃* + HCl. Its Zr atom is bonded to one O and one OH of the face's own", "molecules": ["ZrCl₄, zirconium tetrachloride", "H₂O, water"], "series": [{"series": "on several surfaces: first ZrCl₄ binds at X–H and loses Cl as HCl; then H₂O replaces the grafted group's Cl with OH, releasing HCl (three times); and in this step the grafted group loses OH as H₂O to another X–H", "what_changes": "the surface", "here": "amorphous SiO₂ with 4.1 OH per nm²"}, {"series": "on amorphous SiO₂ with 4.1 OH per nm²: first MCl₄ binds at O–H and loses Cl as HCl; then H₂O replaces the grafted group's Cl with OH, releasing HCl (three times); and in this step the grafted group loses OH as H₂O to another O–H", "what_changes": "the central atom M", "here": "Zr"}], "method": {"slab": "The slab was cut from a glass that the learned potential PET-MAD-S 1.6 quenched from the melt, and that r²SCAN+rVV10 relaxed to zero stress. Its lower part is held, and the cut bonds there are capped with H or OH. That potential chose which silanols to condense, and annealed the top, and r²SCAN+rVV10 then chose among several forms. This is one patch of 1.5 nm² of one glass, whose sites differ from each other and from other patches'. It has strained small rings, and hollows about 5 Å deep. The first exchange was kept to silanols with another Si's within 3.2 Å, so that a second is in reach. For this record DFT relaxed all but the 34 held atoms of the slab's 107 (ZrSi₂₉H₁₄O₆₃), in a periodic cell of 12.05 by 12.04 Å at 91° (1.45 nm²) that is 27.5 Å high. Any DFT that went into making the slab beforehand, as for its lattice constants, was done in our DFT code, another plane-wave PAW code.", "dft": "Plane-wave PAW DFT in VASP 6.6.1, with a cutoff of 500 eV, the Γ point alone, Gaussian smearing of 0.01 eV and a dipole correction. Each gas is one molecule in a box, at the same cutoff. The PAW datasets are VASP's H_GW, O_GW_new, Si and Zr_sv_GW, whose projectors are applied in real space on slabs. Structures were converged on r²SCAN+rVV10's own forces, to 0.03 eV/Å unless a doubt says otherwise, by our optimiser, in which a learned potential only chooses the next point. Each energy is then a single point from a fresh start, with its total moment held at a whole number. Where a closed shell on a slab had orbitals that polarise easily, or a narrow gap, a start with opposed moments was tried too, and a triplet if that won, if the gap was narrow or, in r²SCAN+rVV10, if one atom had filled and empty levels close together. A molecule with a small gap was tried at other total moments. Other methods began from r²SCAN+rVV10's moments, and on a slab kept an open shell's total. The lowest state is given, and that search can miss a lower one. The values in HSE06-D3(BJ), rev-vdW-DF2 and RPBE are such single points on r²SCAN+rVV10's structures, and not those methods' own minima or saddles. RPBE has no dispersion term, so can put a state that dispersion binds, as it does a large adsorbed molecule, far too high. Short launches in RPBE start each run, seed its spins, and print the charges of r²SCAN+rVV10's orbitals, which they then hold still. Their energies and forces, of which VASP can warn, aren't used.", "search": "Paths were searched with the potential PET-MAD (PET-MAD-S 1.6, learned from r²SCAN without spin), with D3(BJ) added. From 15 choices of reacting atoms it relaxed 265 poses with the bonds half made, tried to climb from 33 of them to saddles, and drove the bonds from 20 other starts, and found 44 paths, repeats included. The choices were of these sorts: at an OH bonded to one Si and one Zr, with that group's own hydrogen; at an OH bonded to one Si, with that group's own hydrogen; at an OH bonded to one Si and one Zr, with the proton of a neighbour, an OH bonded to one Si. A second learned potential made 175 further searches for saddles. 8 of the lowest paths were then tried in DFT. The record gives one that runs downhill from the gas if there is one, and otherwise the lowest, preferring those without side reactions. Each saddle has a negative curvature in DFT, and was followed down on both sides. A lower path, or another reaction altogether, may exist.", "zero_point_terms": "They are harmonic, from the vibrations of 13 atoms at and around the reacting bonds, with all the others held. Each is for r²SCAN+rVV10's own states, and needn't suit a method whose value is between others. DFT's are from central differences of 0.03 Å, which soften the turning of an X–H, so that a free H₂'s or HF's reads up to about 200i cm⁻¹. "}, "known_errors": ["This sort of step hasn't been checked against measurements. Where 17 of our saddles' energies from the gas were set against experiments, mostly for small molecules on silicon and metals, r²SCAN+rVV10 was off by 0.38 eV on average (70% of their mean size), and too low in 16. On the same structures the error was 0.30 eV (55%) in rev-vdW-DF2, 0.28 eV (51%) in RPBE. These checks, and any counts of repeated searches, are from calculations in our DFT code, another code. On our DFT code's structures for 81 cases, VASP's barriers and energies differed from that code's by a mean 0.016 eV in r²SCAN+rVV10 (1.4% of their mean size), by 0.009 eV or less in HSE06-D3(BJ) and RPBE (under 1%), and by 0.031 eV in rev-vdW-DF2 (3%). In the 38 quickest of 64 cases that were repeated whole, r²SCAN+rVV10's values differed by a median 0.013 eV (1%). But three of those searches ended with another path or site, and had values up to fourfold, or 1.5 eV, apart.", "In 97 random steps of this kind, searched with one potential, a second search with twice the tries found a path more than 0.1 eV lower, or one with no barrier, in 16, where barriers averaged 0.9 eV. Three slower ones hadn't ended, and neither search can find a mechanism that wasn't among its routes.", "In our DFT code, a finer k-mesh moved barriers and reaction energies by under 0.01 eV on average (under 1%), and by 0.17 eV at most.", "Energies are electronic ones, extrapolated to no smearing, with no zero-point, thermal or entropy terms and no spin–orbit coupling. They hold for this slab and coverage, and the slab's size wasn't varied for this case."], "doubts": ["Some of these results are doubtful; see the notes after them."], "reacting_bonds": {"site_and_mechanism": "at an OH bonded to one Si, with that group's own hydrogen", "bonds_to_form": ["H104–O101", "Zr100–O99"], "bonds_to_break": ["O99–H104"], "bonds_free_to_break_or_stay": ["Zr100–O101"]}, "outcome": "One saddle was found on the path. The path's largest rise is from the path's end to the products apart.", "values": [{"quantity": "barrier", "definition": "The energy of the saddle less that of the surface before the step.", "eV": {"r²SCAN+rVV10": 0.38, "HSE06-D3(BJ)": 0.47, "rev-vdW-DF2": 0.42, "RPBE": 0.74}, "agreement": "The slab's 3 methods with dispersion span 0.09 eV, or 24% of r²SCAN+rVV10's value.", "zero_point_term_to_add_eV": {"r²SCAN+rVV10": -0.08}}, {"quantity": "reverse barrier", "definition": "The energy of the saddle less that of the path's end.", "eV": {"r²SCAN+rVV10": 0.44, "HSE06-D3(BJ)": 0.44, "rev-vdW-DF2": 0.42, "RPBE": 0.39}, "agreement": "The slab's 3 methods with dispersion span 0.02 eV, or 5% of r²SCAN+rVV10's value.", "zero_point_term_to_add_eV": {"r²SCAN+rVV10": -0.13}}, {"quantity": "largest rise", "definition": "Each method's own largest rise from one state to a later one, between the reactants and the products, among the states that it calculated. In r²SCAN+rVV10 it's from the path's end to the products apart.", "eV": {"r²SCAN+rVV10": 0.58, "HSE06-D3(BJ)": 0.47, "rev-vdW-DF2": 0.45, "RPBE": 0.74}, "agreement": "The slab's 3 methods with dispersion span 0.13 eV, or 22% of r²SCAN+rVV10's value.", "zero_point_term_to_add_eV": {"r²SCAN+rVV10": -0.16}}, {"quantity": "reaction energy", "definition": "The energy of the products apart less that of the surface before the step. It's negative where the step releases energy. The surface after was relaxed from this path's end, and may not be in its lowest form.", "eV": {"r²SCAN+rVV10": 0.51, "HSE06-D3(BJ)": 0.46, "rev-vdW-DF2": 0.45, "RPBE": 0.39}, "agreement": "The slab's 3 methods with dispersion agree on the sign, and span 0.06 eV, or 12% of r²SCAN+rVV10's value. RPBE, without dispersion, has the same sign as r²SCAN+rVV10.", "zero_point_term_to_add_eV": {"r²SCAN+rVV10": -0.11}}, {"quantity": "reaction energy before anything leaves", "definition": "The energy of the path's end less that of the surface before the step.", "eV": {"r²SCAN+rVV10": -0.06, "HSE06-D3(BJ)": 0.03, "rev-vdW-DF2": 0.0, "RPBE": 0.35}, "agreement": "The slab's 3 methods with dispersion lie on both sides of zero, and span 0.09 eV. RPBE, without dispersion, has the opposite sign to r²SCAN+rVV10.", "zero_point_term_to_add_eV": {"r²SCAN+rVV10": 0.05}}, {"quantity": "desorption energy of what leaves", "definition": "The energy of the products apart less that of the path's end. It includes the surface's relaxation afterwards, and no barrier to it was searched for.", "eV": {"r²SCAN+rVV10": 0.58, "HSE06-D3(BJ)": 0.43, "rev-vdW-DF2": 0.45, "RPBE": 0.04}, "agreement": "The slab's 3 methods with dispersion agree on the sign, and span 0.15 eV, or 26% of r²SCAN+rVV10's value. RPBE, without dispersion, has the same sign as r²SCAN+rVV10.", "zero_point_term_to_add_eV": {"r²SCAN+rVV10": -0.16}}], "rate_constants": {"about": "log₁₀ of rates in s⁻¹ over one saddle at one site, by harmonic transition-state theory. Each takes its method's energies, and r²SCAN+rVV10's quantum vibrations of the atoms that the zero-point terms cover, with those under 50 cm⁻¹ raised to that. The spread is that of the methods with dispersion. It isn't the whole error, since tunnelling, other paths, anharmonic motion and the other atoms' entropy are left out. None is given where a barrier is too low for the theory, or from a molecule that the method binds by under 3kT. They haven't been checked against measurements, and aren't rates of growth or etching.", "tables": [{"of": "From the surface before the step over the saddle. The products lie above this saddle, so the whole step can be far slower.", "rates": [{"celsius": 100, "log10_per_second": {"r²SCAN+rVV10": 8.4, "HSE06-D3(BJ)": 7.3, "rev-vdW-DF2": 7.9, "RPBE": 3.6}, "spread_in_decades": 1.1}, {"celsius": 200, "log10_per_second": {"r²SCAN+rVV10": 9.3, "HSE06-D3(BJ)": 8.4, "rev-vdW-DF2": 8.9, "RPBE": 5.5}, "spread_in_decades": 0.9}, {"celsius": 300, "log10_per_second": {"r²SCAN+rVV10": 9.9, "HSE06-D3(BJ)": 9.1, "rev-vdW-DF2": 9.5, "RPBE": 6.7}, "spread_in_decades": 0.8}, {"celsius": 400, "log10_per_second": {"r²SCAN+rVV10": 10.3, "HSE06-D3(BJ)": 9.6, "rev-vdW-DF2": 9.9, "RPBE": 7.6}, "spread_in_decades": 0.7}]}, {"of": "Backwards from the path's end over the saddle. The molecule can desorb instead, so this doesn't rank gases by how readily they react.", "rates": [{"celsius": 100, "log10_per_second": {"r²SCAN+rVV10": 8.7, "HSE06-D3(BJ)": 8.7, "rev-vdW-DF2": 9.0, "RPBE": null}, "spread_in_decades": 0.3}, {"celsius": 200, "log10_per_second": {"r²SCAN+rVV10": 9.6, "HSE06-D3(BJ)": 9.6, "rev-vdW-DF2": 9.8, "RPBE": null}, "spread_in_decades": 0.2}, {"celsius": 300, "log10_per_second": {"r²SCAN+rVV10": 10.2, "HSE06-D3(BJ)": 10.2, "rev-vdW-DF2": 10.4, "RPBE": null}, "spread_in_decades": 0.2}, {"celsius": 400, "log10_per_second": {"r²SCAN+rVV10": 10.6, "HSE06-D3(BJ)": 10.6, "rev-vdW-DF2": 10.8, "RPBE": null}, "spread_in_decades": 0.2}]}]}, "notes": ["A separate search over sites and conformers found no product of this equation alone that lies more than 0.05 eV below this path's.", "HSE06-D3(BJ)'s exact exchange is on VASP's coarser grid (PRECFOCK = Fast). "], "states": {"about": "All of these are r²SCAN+rVV10's, unless a key names another method. An atom's number is its place in the cell, and a bonded neighbour is any atom within about 1.3 times the sum of the covalent radii, which at a saddle can be a mere contact. Energies count from the surface before the step, with any arriving gas far away. An imaginary wavenumber is from DFT's curvature along a direction that the optimiser's model gave, so its size is roughly a lower limit. Stiff vibrations are the harmonic ones above 1300 cm⁻¹, of the atoms around the reacting bonds alone. A slab's gap and edges are those of the whole thin slab at its k-points, surface states and underside included, so they aren't the material's own. Where a molecule has no bound empty level, its LUMO is a state of its box. The dipole is the whole cell's, and is positive where its positive end is on top. Bader's charges are from VASP's smooth valence density, in basins that critic2 found, and in tests lay up to 0.23 e from those of our DFT code (about 6% of Si's, and 10% of H's). ", "in_order": [{"state": "the surface before the step", "is": "a minimum", "energy_eV": 0.0, "lengths_Å": {"H104–O101": 4.4, "Zr100–O99": 4.19, "O99–H104": 1.0, "Zr100–O101": 1.94}, "stiff_vibrations_per_cm": [3119, 3505, 3745, 3825, 3928], "bonded_neighbours_Å": {"O99": "H104 1.00, Si79 1.60", "Zr100": "O106 1.93, O101 1.94, O97 2.01, O103 2.02, O96 2.37", "O101": "H102 0.96, Zr100 1.94", "H104": "O99 1.00"}, "bader_charges_e": {"O99": -1.53, "Zr100": 2.67, "O101": -1.29, "H104": 0.71}, "gap_eV": {"r²SCAN+rVV10": 5.73, "HSE06-D3(BJ)": 6.85}, "band_edges_from_the_vacuum_eV": {"r²SCAN+rVV10": {"highest_filled": -7.45, "lowest_empty": -1.71}, "HSE06-D3(BJ)": {"highest_filled": -8.37, "lowest_empty": -1.52}}, "dipole_e_Å": -0.32}, {"state": "the path's start", "is": "a minimum", "energy_eV": 0.02, "lengths_Å": {"H104–O101": 1.68, "Zr100–O99": 3.39, "O99–H104": 1.0, "Zr100–O101": 2.03}}, {"state": "the saddle", "is": "a saddle", "energy_eV": 0.38, "lengths_Å": {"H104–O101": 1.17, "Zr100–O99": 2.59, "O99–H104": 1.25, "Zr100–O101": 2.16}, "angles_deg": {"O99–H104–O101": 149, "Zr100–O101–H104": 85, "H104–O99–Zr100": 66, "O101–Zr100–O99": 58}, "imaginary_wavenumber_per_cm": 544, "stiff_vibrations_per_cm": [1311, 1730, 3598, 3717, 3847, 3864], "bonded_neighbours_Å": {"O99": "H104 1.25, Si79 1.60, Zr100 2.59", "Zr100": "O106 1.93, O103 1.98, O97 2.02, O101 2.16, O96 2.26, O99 2.59, H104 2.37", "O101": "H102 0.96, H104 1.17, Zr100 2.16", "H104": "O101 1.17, O99 1.25, Zr100 2.37"}, "bader_charges_e": {"O99": -1.51, "Zr100": 2.69, "O101": -1.35, "H104": 0.65}, "gap_eV": {"r²SCAN+rVV10": 5.86, "HSE06-D3(BJ)": 7.11}, "dipole_e_Å": -0.25}, {"state": "the path's end", "is": "a minimum", "energy_eV": -0.06, "lengths_Å": {"H104–O101": 0.96, "Zr100–O99": 2.09, "O99–H104": 2.61, "Zr100–O101": 2.36}, "stiff_vibrations_per_cm": [1588, 3639, 3678, 3800, 3816, 3835], "bonded_neighbours_Å": {"O99": "Si79 1.60, Zr100 2.09", "Zr100": "O106 1.99, O103 2.00, O97 2.05, O99 2.09, O96 2.26, O101 2.36", "O101": "H104 0.96, H102 0.97, Zr100 2.36", "H104": "O101 0.96"}, "bader_charges_e": {"O99": -1.52, "Zr100": 2.71, "O101": -1.29, "H104": 0.65}, "gap_eV": {"r²SCAN+rVV10": 5.78, "HSE06-D3(BJ)": 7.03}, "dipole_e_Å": -0.06}, {"state": "the surface after the step", "is": "a minimum", "lengths_Å": {"Zr100–O99": 2.02}, "stiff_vibrations_per_cm": [3693, 3838, 3932], "bonded_neighbours_Å": {"O99": "Si79 1.61, Zr100 2.02", "Zr100": "O106 1.90, O103 1.99, O99 2.02, O97 2.06, O96 2.27"}, "bader_charges_e": {"O99": -1.49, "Zr100": 2.7}, "gap_eV": {"r²SCAN+rVV10": 6.02, "HSE06-D3(BJ)": 7.26}, "band_edges_from_the_vacuum_eV": {"r²SCAN+rVV10": {"highest_filled": -7.77, "lowest_empty": -1.75}, "HSE06-D3(BJ)": {"highest_filled": -8.69, "lowest_empty": -1.44}}, "dipole_e_Å": -0.14}, {"state": "the leaving gas", "is": "a molecule of H₂O", "lengths_Å": {"H104–O101": 0.96}, "stiff_vibrations_per_cm": [1637, 3781, 3884], "bonded_neighbours_Å": {"O101": "H104 0.96, H102 0.96", "H104": "O101 0.96"}, "bader_charges_e": {"O101": -1.23, "H104": 0.61}, "homo_lumo_gap_eV": {"r²SCAN+rVV10": 7.2, "HSE06-D3(BJ)": 7.96}}]}, "structures": {"about": "Positions in Å of the reacting groups and the atoms that hold them, with the vacuum along +z. The slab is periodic in its plane, so two bonded atoms may be printed a cell apart. The minima and saddles are r²SCAN+rVV10's.", "the path's start": "Si79 11.23 6.59 14.89; O96 8.14 4.92 15.36; O97 7.55 2.57 16.21; O99 11.37 5.41 15.98; Zr100 8.69 3.83 17.31; O101 9.35 5.72 17.62; H102 9.25 6.31 18.37; O103 10.44 2.95 17.04; H104 10.79 5.62 16.76; O106 7.98 3.44 19.06", "the saddle": "Si79 11.19 6.59 14.91; O96 8.17 5.12 15.45; O97 7.98 2.65 16.11; O99 11.09 5.44 16.03; Zr100 9.24 3.93 17.04; O101 9.62 5.92 17.78; H102 9.75 6.16 18.70; O103 10.93 2.90 16.95; H104 10.53 5.92 17.04; O106 8.56 3.54 18.81", "the path's end": "Si79 11.15 6.54 14.88; O96 8.11 5.18 15.46; O97 8.24 2.69 16.04; O99 10.96 5.31 15.88; Zr100 9.54 4.08 16.81; O101 9.25 6.21 17.78; H102 9.06 5.98 18.70; O103 11.10 2.82 16.91; H104 9.98 6.83 17.76; O106 8.99 3.93 18.71"}, "notes_on_the_results": {"doubts": ["The step draws O97 and O99, which are to hold Zr100, from 4.8 to 3.7 Å apart. Its energies include any strain of that, and may be far lower at a closer pair."]}, "run_times": ["search for the lowest product with the learned potential PET-MAD and D3(BJ), 5 runs (106 to 109 atoms): 255 to 820 s each on 16 vCPUs (AMD EPYC, Intel Xeon).", "first guesses at the step's saddles with the learned potential PET-MAD and D3(BJ), 5 runs (106 to 109 atoms): 300 to 559 s each on 16 vCPUs (AMD EPYC, Intel Xeon).", "relaxations with a learned potential, and not DFT, 5 runs (104 to 107 atoms): 13 to 75 s each on one shared H100.", "checks of the proposed structures with the learned potential PET-MAD and D3(BJ), 6 runs (106 to 109 atoms): 33 to 217 s each on 8 vCPUs (AMD EPYC, Intel Xeon).", "r²SCAN+rVV10 relaxation in VASP, with the learned potential PET-MAD choosing the steps, 26 runs (101 to 107 atoms): 163 to 3,282 s each on 32 vCPUs (AMD EPYC, Intel Xeon).", "r²SCAN+rVV10 single point in VASP, after a rough start in RPBE, 29 runs (101 to 107 atoms): 325 to 1,440 s each on 32 vCPUs (AMD EPYC, Intel Xeon).", "r²SCAN+rVV10 relaxation of a molecule in VASP, with the learned potential PET-MAD choosing the steps, 3 runs (3 to 5 atoms): 92 to 318 s each on 8 vCPUs (Intel Xeon).", "r²SCAN+rVV10 single point of a molecule in VASP, after a rough start in RPBE, 3 runs (3 to 5 atoms): 86 to 165 s each on 8 vCPUs (AMD EPYC, Intel Xeon).", "search for the step's paths with the learned potential PET-MAD and D3(BJ) (107 atoms): 5,371 s on 16 vCPUs (AMD EPYC).", "searches for saddles and their ends with a learned potential, and not DFT, 3 runs (107 atoms): 36 to 122 s each on one shared H100.", "turning groups about their bonds, with no energies: 2 s on 4 vCPUs (Intel Xeon).", "r²SCAN+rVV10 search for saddles and their ends in VASP, with the learned potential PET-MAD choosing the steps (107 atoms): 5,897 s on 32 vCPUs (AMD EPYC).", "rev-vdW-DF2 single point of a molecule in VASP, after a rough start in RPBE (3 atoms): 36 s on 8 vCPUs (AMD EPYC).", "RPBE single point of a molecule in VASP, after a rough start in RPBE (3 atoms): 21 s on 8 vCPUs (AMD EPYC).", "HSE06-D3(BJ) single point of a molecule in VASP, after a rough start in RPBE (3 atoms): 30 s on 8 vCPUs (AMD EPYC).", "rev-vdW-DF2 single point in VASP, after a rough start in RPBE, 4 runs (104 to 107 atoms): 441 to 627 s each on 16 vCPUs (Intel Xeon).", "RPBE single point in VASP, after a rough start in RPBE, 4 runs (104 to 107 atoms): 242 to 386 s each on 16 vCPUs (AMD EPYC).", "HSE06-D3(BJ) single point in VASP, after a rough start in RPBE, 4 runs (104 to 107 atoms): 402 to 1,437 s each on 32 vCPUs (AMD EPYC, Intel Xeon).", "r²SCAN+rVV10 force constants by finite differences in VASP, 4 runs (104 to 107 atoms): 5,914 to 8,629 s each on 32 vCPUs (AMD EPYC).", "r²SCAN+rVV10 force constants by finite differences in VASP (3 atoms): 527 s on 8 vCPUs (AMD EPYC)."]}